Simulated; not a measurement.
{"formula": "Hg6SnP4Cl6", "space_group": "P2_13", "property": "band gap under pressure", "method": {"name": "r²SCAN, from cells of slightly less and more volume with the shape and atoms relaxed, at 0 K", "program": "dft", "known_error": "In our tests of r²SCAN on nine mostly stiff crystals without moments, the gap's dE/d ln V was on average 1.0 eV from the measured one and its dE/dP 7 meV per GPa, though a soft crystal's error per GPa can be many times that."}, "notes": ["The slopes leave out spin–orbit coupling, which can change them.", "The remaining notes are on the crystal's structure and ground state.", "The gap in r²SCAN is typically 20 to 30% too narrow, by our tests."], "caution": "Some of these results are doubtful; see the notes after them.", "values": {"gap_slope_with_pressure_meV_per_GPa": 93.7, "gap_slope_with_log_volume_eV": -4.32, "least_direct_gap_slope_with_log_volume_eV": null, "hydrostatic_bulk_modulus_GPa": 46.1}, "structure": {"cell": {"a": 11.971}, "sites": [["Hg", "12b", 0.0118, 0.2332, 0.7188], ["Hg", "12b", 0.014, 0.2733, 0.2093], ["Sn", "4a", 0.0254, 0.0254, 0.0254], ["P", "4a", 0.209, 0.209, 0.209], ["P", "4a", 0.3152, 0.3152, 0.3152], ["P", "4a", 0.6862, 0.6862, 0.6862], ["P", "4a", 0.7916, 0.7916, 0.7916], ["Cl", "12b", 0.0076, 0.3119, 0.4566], ["Cl", "12b", 0.0151, 0.2835, 0.9497]], "relaxed_in": "r²SCAN", "starting_structure": "a measured one from the Crystallography Open Database"}, "ground_state": {"method": "r²SCAN", "program": "dft", "energy_above_hull_meV_per_atom": 0, "band_gap_eV": 2.65, "band_gap_with_spin_orbit_eV": 2.59, "magnetic_order": "none"}, "notes_on_the_results": {"notes": ["With 2% less and more volume (steps of 0.02 in ln V), and the shape and atoms relaxed, the pressure changes by +0.96 and −0.88 GPa, which is a bulk modulus of 46.1 GPa.", "The r²SCAN gap changes by +82 meV when squeezed and by −91 meV when stretched, so dE/d ln V is −4.32 eV and dE/dP is 93.7 meV per GPa.", "The least direct gap changes by +73 meV when squeezed and by −86 meV when stretched. Those make no single slope. The squeezed side alone gives a dE/d ln V of −3.66 eV and the stretched side −4.29, and neither counts as a result."]}, "run_times": {"this_property": ["r²SCAN relaxation in a fixed cell, 3 runs (68 atoms, 32 k-points): from 65 s to 2.5 min (both of those: 6 steps) on 16 vCPUs, summing to 5.9 min.", "r²SCAN single point with band energies, 3 runs (68 atoms, 2×2×2 k-mesh, bands at 28 k-points): 2.0 to 3.4 min each on 16 vCPUs (Intel Xeon), summing to 8.5 min.", "Together these used 3.8 vCPU-hours."]}}